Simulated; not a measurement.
{"series": "Core levels after adsorption of compounds of Al on bare GaN(10-10)", "what_changes": "the ligands", "about": "These values are gathered from the members' own records, and the series may have further members that aren't given here. A pair of members is compared in the methods that have both. The methods disagree on it if two put it in opposite orders, each by more than any stated margin, and it's otherwise too close to tell if one is within that margin. Signs are counted likewise. A percentage is null where the mean size is within the margin. Agreement between methods doesn't show that they're right.", "quantities": [{"quantity": "Al 2p3/2 binding energy from the clean face's vacuum level, in eV", "methods_and_checks": ["Plane-wave PAW DFT in VASP 6.6.1, as the difference of total energies with and without a core hole, corrected on a surface for the hole's periodic images. Each functional takes the same structure, which r²SCAN+rVV10 in our DFT code relaxed, mostly from a learned potential's proposal. Each element's binding energies are tied to one measured line, so the functionals' agreement on their size shows little, and it's their changes between members that test them. The runs have a frozen core, and on our test molecules r²SCAN's 2p shifts of Al, Si, P and S were on average 6 to 7% larger than all-electron PySCF's, by up to 0.6 eV, and some metals' were off by as large a share or more. A small shift whose initial- and final-state parts nearly cancel can be off by a larger one. A member with unlike atoms of an element gives the sort that its note names. Unless the quantity names an element, that atom can be of another element from one member to the next, as the one that binds comes first. Outside metals each face has its own zero, its vacuum level, so a change of binding energy between faces includes that of their potentials, and spectra wouldn't show it as it stands. Members can differ in their site and coverage, and their own records have the known errors."], "members": [{"member": "AlCl3", "note": "2p3/2 of Al in AlCl3, bonded to 3 Cl, and to 2 N and Ga of the surface; its sort is unchecked against measurements", "r²SCAN": 80.1, "HSE06": 80.02, "PBEsol": 79.85}, {"member": "AlMe2Cl", "note": "2p3/2 of Al in AlMe2Cl, bonded to 2 C and Cl, and to N of the surface; its sort is unchecked against measurements", "r²SCAN": 77.92, "HSE06": 77.83, "PBEsol": 77.82}, {"member": "AlMe3", "note": "2p3/2 of Al in AlMe3, bonded to 2 C, and to N of the surface; its own record has a doubt; its sort is unchecked against measurements", "r²SCAN": 78.54, "HSE06": 78.49, "PBEsol": 78.46}, {"member": "AlMe2(OiPr)", "note": "2p3/2 of Al in AlMe2(OiPr), bonded to O and 2 C, and to N of the surface; its sort is unchecked against measurements", "r²SCAN": 77.52, "HSE06": 77.42, "PBEsol": 77.45}, {"member": "AlEt3", "note": "2p3/2 of Al in AlEt3, bonded to 3 C, and to N of the surface; its sort is unchecked against measurements", "r²SCAN": 78.02, "HSE06": 77.92, "PBEsol": 77.93}], "agreement": {"margin": 0.1, "all methods": {"on_each_member's_sign": {"agree": 5, "disagree": 0}, "on_each_pair's_order": {"agree": 9, "disagree": 0, "too_close_to_tell": 1}}, "HSE06 against r²SCAN": {"on_each_member's_sign": {"agree": 5, "disagree": 0}, "on_each_pair's_order": {"agree": 9, "disagree": 0, "too_close_to_tell": 1}, "mean_difference": -0.084, "mean_absolute_difference_as_percent_of_the_mean_size": 0.1, "mean_absolute_difference_in_changes_between_members_as_percent_of_their_mean_size": 2.1}, "PBEsol against r²SCAN": {"on_each_member's_sign": {"agree": 5, "disagree": 0}, "on_each_pair's_order": {"agree": 9, "disagree": 0, "too_close_to_tell": 1}, "mean_difference": -0.118, "mean_absolute_difference_as_percent_of_the_mean_size": 0.2, "mean_absolute_difference_in_changes_between_members_as_percent_of_their_mean_size": 6.6}}}, {"quantity": "shift of the named atom's line from the free molecule's, in eV", "methods_and_checks": ["Plane-wave PAW DFT in VASP 6.6.1, as the difference of total energies with and without a core hole, corrected on a surface for the hole's periodic images. Each functional takes the same structure, which r²SCAN+rVV10 in our DFT code relaxed, mostly from a learned potential's proposal. Each element's binding energies are tied to one measured line, so the functionals' agreement on their size shows little, and it's their changes between members that test them. The runs have a frozen core, and on our test molecules r²SCAN's 2p shifts of Al, Si, P and S were on average 6 to 7% larger than all-electron PySCF's, by up to 0.6 eV, and some metals' were off by as large a share or more. A small shift whose initial- and final-state parts nearly cancel can be off by a larger one. A member with unlike atoms of an element gives the sort that its note names. Unless the quantity names an element, that atom can be of another element from one member to the next, as the one that binds comes first. Outside metals each face has its own zero, its vacuum level, so a change of binding energy between faces includes that of their potentials, and spectra wouldn't show it as it stands. Members can differ in their site and coverage, and their own records have the known errors."], "members": [{"member": "AlCl3", "note": "2p3/2 of Al in AlCl3, bonded to 3 Cl, and to 2 N and Ga of the surface; counted from free AlCl3's Al bonded to 3 Cl; its sort is unchecked against measurements", "r²SCAN": -2.54, "HSE06": -2.62, "PBEsol": -2.55}, {"member": "AlMe2Cl", "note": "2p3/2 of Al in AlMe2Cl, bonded to 2 C and Cl, and to N of the surface; counted from free AlMe2Cl's Al bonded to 2 C and Cl; its sort is unchecked against measurements", "r²SCAN": -2.54, "HSE06": -2.6, "PBEsol": -2.55}, {"member": "AlMe3", "note": "2p3/2 of Al in AlMe3, bonded to 2 C, and to N of the surface; counted from free AlMe3's Al bonded to 3 C; its own record has a doubt; its sort is unchecked against measurements", "r²SCAN": -0.8, "HSE06": -0.81, "PBEsol": -0.86}, {"member": "AlMe2(OiPr)", "note": "2p3/2 of Al in AlMe2(OiPr), bonded to O and 2 C, and to N of the surface; counted from free AlMe2(OiPr)'s Al bonded to O and 2 C; its sort is unchecked against measurements", "r²SCAN": -1.92, "HSE06": -2.01, "PBEsol": -1.93}, {"member": "AlEt3", "note": "2p3/2 of Al in AlEt3, bonded to 3 C, and to N of the surface; counted from free AlEt3's Al bonded to 3 C; its sort is unchecked against measurements", "r²SCAN": -0.89, "HSE06": -0.96, "PBEsol": -0.95}], "agreement": {"margin": 0.1, "all methods": {"on_each_member's_sign": {"agree": 5, "disagree": 0}, "on_each_pair's_order": {"agree": 8, "disagree": 0, "too_close_to_tell": 2}}, "HSE06 against r²SCAN": {"on_each_member's_sign": {"agree": 5, "disagree": 0}, "on_each_pair's_order": {"agree": 8, "disagree": 0, "too_close_to_tell": 2}, "mean_difference": -0.062, "mean_absolute_difference_as_percent_of_the_mean_size": 3.6, "mean_absolute_difference_in_changes_between_members_as_percent_of_their_mean_size": 3.5}, "PBEsol against r²SCAN": {"on_each_member's_sign": {"agree": 5, "disagree": 0}, "on_each_pair's_order": {"agree": 8, "disagree": 0, "too_close_to_tell": 2}, "mean_difference": -0.03, "mean_absolute_difference_as_percent_of_the_mean_size": 1.7, "mean_absolute_difference_in_changes_between_members_as_percent_of_their_mean_size": 2.9}}}, {"quantity": "Cl 2p3/2 binding energy from the clean face's vacuum level, in eV", "methods_and_checks": ["Plane-wave PAW DFT in VASP 6.6.1, as the difference of total energies with and without a core hole, corrected on a surface for the hole's periodic images. Each functional takes the same structure, which r²SCAN+rVV10 in our DFT code relaxed, mostly from a learned potential's proposal. Each element's binding energies are tied to one measured line, so the functionals' agreement on their size shows little, and it's their changes between members that test them. The runs have a frozen core, and on our test molecules r²SCAN's 2p shifts of Al, Si, P and S were on average 6 to 7% larger than all-electron PySCF's, by up to 0.6 eV, and some metals' were off by as large a share or more. A small shift whose initial- and final-state parts nearly cancel can be off by a larger one. A member with unlike atoms of an element gives the sort that its note names. Unless the quantity names an element, that atom can be of another element from one member to the next, as the one that binds comes first. Outside metals each face has its own zero, its vacuum level, so a change of binding energy between faces includes that of their potentials, and spectra wouldn't show it as it stands. Members can differ in their site and coverage, and their own records have the known errors."], "members": [{"member": "AlCl3", "note": "2p3/2 of Cl in AlCl3, bonded to Al, and to Ga of the surface; its sort is unchecked against measurements", "r²SCAN": 204.03, "HSE06": 203.96, "PBEsol": 204.05}, {"member": "AlMe2Cl", "note": "2p3/2 of Cl in AlMe2Cl, bonded to Al, and to Ga of the surface; its sort is unchecked against measurements", "r²SCAN": 204.39, "HSE06": 204.34, "PBEsol": 204.37}], "agreement": {"margin": 0.1, "all methods": {"on_each_member's_sign": {"agree": 2, "disagree": 0}, "on_each_pair's_order": {"agree": 1, "disagree": 0}}, "HSE06 against r²SCAN": {"on_each_member's_sign": {"agree": 2, "disagree": 0}, "on_each_pair's_order": {"agree": 1, "disagree": 0}, "mean_difference": -0.06, "mean_absolute_difference_as_percent_of_the_mean_size": 0.0, "mean_absolute_difference_in_changes_between_members_as_percent_of_their_mean_size": 5.6}, "PBEsol against r²SCAN": {"on_each_member's_sign": {"agree": 2, "disagree": 0}, "on_each_pair's_order": {"agree": 1, "disagree": 0}, "mean_difference": 0.0, "mean_absolute_difference_as_percent_of_the_mean_size": 0.0, "mean_absolute_difference_in_changes_between_members_as_percent_of_their_mean_size": 11.1}}}, {"quantity": "shift from the substrate's own line, of a surface atom that the species has changed, in eV", "methods_and_checks": ["Plane-wave PAW DFT in VASP 6.6.1, as the difference of total energies with and without a core hole, corrected on a surface for the hole's periodic images. Each functional takes the same structure, which r²SCAN+rVV10 in our DFT code relaxed, mostly from a learned potential's proposal. Each element's binding energies are tied to one measured line, so the functionals' agreement on their size shows little, and it's their changes between members that test them. The runs have a frozen core, and on our test molecules r²SCAN's 2p shifts of Al, Si, P and S were on average 6 to 7% larger than all-electron PySCF's, by up to 0.6 eV, and some metals' were off by as large a share or more. A small shift whose initial- and final-state parts nearly cancel can be off by a larger one. A member with unlike atoms of an element gives the sort that its note names. Unless the quantity names an element, that atom can be of another element from one member to the next, as the one that binds comes first. Outside metals each face has its own zero, its vacuum level, so a change of binding energy between faces includes that of their potentials, and spectra wouldn't show it as it stands. Members can differ in their site and coverage, and their own records have the known errors."], "members": [{"member": "AlCl3", "note": "2p3/2 of surface Ga bonded to 3 N, and to Cl of the species; its sort is unchecked against measurements", "r²SCAN": 0.31, "HSE06": 0.34, "PBEsol": 0.28}, {"member": "AlMe2Cl", "note": "2p3/2 of surface Ga bonded to 3 N, and to Cl of the species; its sort is unchecked against measurements", "r²SCAN": 0.84, "HSE06": 0.89, "PBEsol": 0.77}, {"member": "AlMe3", "note": "2p3/2 of surface Ga bonded to 3 N, and to C of the species; its own record has a doubt; its sort is unchecked against measurements", "r²SCAN": -0.23, "HSE06": -0.23, "PBEsol": -0.22}, {"member": "AlMe2(OiPr)", "note": "2p3/2 of surface Ga bonded to 3 N, and to O of the species; its sort is unchecked against measurements", "r²SCAN": 0.16, "HSE06": 0.2, "PBEsol": 0.15}, {"member": "AlEt3", "note": "2p3/2 of surface Ga bonded to 3 N, and to C of the species; its sort is unchecked against measurements", "r²SCAN": 0.16, "HSE06": 0.19, "PBEsol": 0.14}], "agreement": {"margin": 0.1, "all methods": {"on_each_member's_sign": {"agree": 5, "disagree": 0}, "on_each_pair's_order": {"agree": 9, "disagree": 0, "too_close_to_tell": 1}}, "HSE06 against r²SCAN": {"on_each_member's_sign": {"agree": 5, "disagree": 0}, "on_each_pair's_order": {"agree": 9, "disagree": 0, "too_close_to_tell": 1}, "mean_difference": 0.03, "mean_absolute_difference_as_percent_of_the_mean_size": 8.8, "mean_absolute_difference_in_changes_between_members_as_percent_of_their_mean_size": 4.8}, "PBEsol against r²SCAN": {"on_each_member's_sign": {"agree": 5, "disagree": 0}, "on_each_pair's_order": {"agree": 9, "disagree": 0, "too_close_to_tell": 1}, "mean_difference": -0.024, "mean_absolute_difference_as_percent_of_the_mean_size": 8.2, "mean_absolute_difference_in_changes_between_members_as_percent_of_their_mean_size": 7.9}}}, {"quantity": "C 1s binding energy from the clean face's vacuum level, in eV", "methods_and_checks": ["Plane-wave PAW DFT in VASP 6.6.1, as the difference of total energies with and without a core hole, corrected on a surface for the hole's periodic images. Each functional takes the same structure, which r²SCAN+rVV10 in our DFT code relaxed, mostly from a learned potential's proposal. Each element's binding energies are tied to one measured line, so the functionals' agreement on their size shows little, and it's their changes between members that test them. The runs have a frozen core, and on our test molecules r²SCAN's 2p shifts of Al, Si, P and S were on average 6 to 7% larger than all-electron PySCF's, by up to 0.6 eV, and some metals' were off by as large a share or more. A small shift whose initial- and final-state parts nearly cancel can be off by a larger one. A member with unlike atoms of an element gives the sort that its note names. Unless the quantity names an element, that atom can be of another element from one member to the next, as the one that binds comes first. Outside metals each face has its own zero, its vacuum level, so a change of binding energy between faces includes that of their potentials, and spectra wouldn't show it as it stands. Members can differ in their site and coverage, and their own records have the known errors."], "members": [{"member": "AlMe2Cl", "note": "1s of C in AlMe2Cl, bonded to 3 H and Al; its sort is unchecked against measurements", "r²SCAN": 287.82, "HSE06": 287.84, "PBEsol": 287.9}, {"member": "AlMe3", "note": "1s of C in AlMe3, bonded to 3 H, and to Ga of the surface; its own record has a doubt; its sort is unchecked against measurements", "r²SCAN": 289.26, "HSE06": 289.24, "PBEsol": 289.32}, {"member": "AlMe2(OiPr)", "note": "1s of C in AlMe2(OiPr), bonded to 3 H and Al; its sort is unchecked against measurements", "r²SCAN": 287.77, "HSE06": 287.78, "PBEsol": 287.86}, {"member": "AlEt3", "note": "1s of C in AlEt3, bonded to 2 H, C and Al, and to Ga of the surface; its sort is unchecked against measurements", "r²SCAN": 289.36, "HSE06": 289.35, "PBEsol": 289.47}], "agreement": {"margin": 0.1, "all methods": {"on_each_member's_sign": {"agree": 4, "disagree": 0}, "on_each_pair's_order": {"agree": 4, "disagree": 0, "too_close_to_tell": 2}}, "HSE06 against r²SCAN": {"on_each_member's_sign": {"agree": 4, "disagree": 0}, "on_each_pair's_order": {"agree": 4, "disagree": 0, "too_close_to_tell": 2}, "mean_difference": 0.0, "mean_absolute_difference_as_percent_of_the_mean_size": 0.0, "mean_absolute_difference_in_changes_between_members_as_percent_of_their_mean_size": 2.3}, "PBEsol against r²SCAN": {"on_each_member's_sign": {"agree": 4, "disagree": 0}, "on_each_pair's_order": {"agree": 4, "disagree": 0, "too_close_to_tell": 2}, "mean_difference": 0.085, "mean_absolute_difference_as_percent_of_the_mean_size": 0.0, "mean_absolute_difference_in_changes_between_members_as_percent_of_their_mean_size": 2.6}}}]}